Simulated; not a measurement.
{"formula": "Zn3(BO3)(PO4)", "space_group": "P-6", "property": "spin–orbit splittings at the band edges", "method": {"name": "r²SCAN with spin–orbit coupling", "program": "dft", "known_error": "In our tests on 11 semiconductors with no atom heavier than tellurium, r²SCAN's split-off energies were typically 5% under the measured ones (in Carrier and Wei, arXiv:cond-mat/0403409), while its gaps are usually too narrow, and its spin splittings have had only one test against measurement (Sakano et al., arXiv:1205.3005)."}, "notes": ["The bands, and so the gap, were made self-consistent with spin–orbit coupling, with no atom moved.", "The remaining notes are on the crystal's structure and ground state.", "The gap in r²SCAN is typically 20 to 30% too narrow, by our tests."], "values": {"r²SCAN_gap_without_the_coupling_eV": 3.82, "r²SCAN_gap_with_the_coupling_eV": 3.82, "valence_top_at": "K", "conduction_bottom_at": "Γ", "valence_spin_splitting_meV": 2, "conduction_spin_splitting_meV": 0, "conduction_spin_splitting_coefficient_α_eV_Å": "under 0.05"}, "structure": {"cell": {"a": 8.431, "c": 13.012}, "sites": [["Zn", "6l", 0.0015, 0.3388, 0.2443], ["Zn", "6l", 0.0217, 0.6952, 0.1175], ["Zn", "6l", 0.3502, 0.3466, 0.3857], ["B", "2g", 0, 0, 0.2151], ["B", "2h", "1/3", "2/3", 0.2238], ["B", "2i", "2/3", "1/3", 0.3063], ["P", "3j", 0.371, 0.0226, 0], ["P", "3k", 0.0205, 0.3217, 0.5], ["O", "3j", 0.1751, 0.3807, 0], ["O", "3j", 0.3053, 0.1623, 0], ["O", "3k", 0.066, 0.5235, 0.5], ["O", "3k", 0.373, 0.1874, 0.5], ["O", "6l", 0.0999, 0.2866, 0.4015], ["O", "6l", 0.1884, 0.1105, 0.214], ["O", "6l", 0.2144, 0.7338, 0.2264], ["O", "6l", 0.4828, 0.0497, 0.0987], ["O", "6l", 0.5659, 0.4204, 0.3053]], "relaxed_in": "r²SCAN", "starting_structure": "a measured one from the Crystallography Open Database"}, "ground_state": {"method": "r²SCAN", "program": "dft", "energy_above_hull_meV_per_atom": 4, "magnetic_order": "none"}, "notes_on_the_results": {"notes": ["Without the coupling, neither edge is a threefold level that lies clear of the other bands, so no split-off energy is given.", "Spins at the valence edge: the band's two branches lie 2.1 meV apart. The edge is a valley away from the k-points at which time reversal makes them meet, so it has no linear coefficient.", "Spins at the conduction edge: the band's two branches lie within 1 meV of each other. Near Γ they have no splitting that is linear in k, or one with a coefficient under 0.05 eV Å."]}, "run_times": {"this_property": ["r²SCAN+SOC single point with band energies (72 atoms, 18 k-points, with a search for the band edges over many further k-points): 3.3 min on 16 vCPUs (AMD EPYC)."]}}